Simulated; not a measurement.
{"formula": "La2PdZn3", "space_group": "Fmmm", "property": "electric field gradients and quadrupole couplings", "method": {"name": "r²SCAN", "program": "our DFT code", "known_error": "In our tests on 74 crystals, 83 quadrupole couplings of various elements lay typically 10% from the measured ones, and within 25% four times in five, though small ones can be far off."}, "notes": ["The gradients are for atoms at rest. Vzz is the tensor's principal value of largest size. A coupling is the size of eQVzz/h, for the isotope's tabulated quadrupole moment Q (Stone, IAEA, INDC(NDS)-0833, 2021). A site's number counts its element's sites in the structure's order.", "The gradient at Pd is what is left of large parts that cancel. In our repeats of gradients over 0.3 × 10²¹ V/m² that passed our other checks, our DFT code's and VASP's sizes differed by over a quarter at 3 of 36 sites of Pd and 12 of 55 of Pt."], "caution": "Some of these results are doubtful; see the notes after them.", "structure": {"cell": {"a": 7.663, "b": 9.074, "c": 15.627}, "sites": [["La", "8f", 0.25, 0.25, 0.25], ["La", "8g", 0.2399, 0, 0], ["Pd", "8i", 0, 0, 0.1666], ["Zn", "8i", 0, 0, 0.3349], ["Zn", "16m", 0, 0.2472, 0.4171]], "relaxed_in": "r²SCAN", "starting_structure": "a calculated one from the Alexandria database"}, "values": {"sites": {"La1": {"Vzz_1e21_V_per_m2": -2.11, "asymmetry": 0.39, "Vzz_axis": "along b", "isotope": "139La", "quadrupole_coupling_size_MHz": 10.5, "highest_NQR_line_MHz": 2.21}, "La2": {"Vzz_1e21_V_per_m2": 1.46, "asymmetry": 0.68, "Vzz_axis": "along a", "isotope": "139La", "quadrupole_coupling_size_MHz": 7.26, "highest_NQR_line_MHz": 1.48}, "Pd": {"Vzz_1e21_V_per_m2": 12.7, "asymmetry": 0.02, "isotope": "105Pd", "quadrupole_coupling_size_MHz": 202, "highest_NQR_line_MHz": 60.7}, "Zn1": {"Vzz_1e21_V_per_m2": 9.74, "asymmetry": 0.01, "isotope": "67Zn", "quadrupole_coupling_size_MHz": 28.7, "highest_NQR_line_MHz": 8.62}, "Zn2": {"Vzz_1e21_V_per_m2": 7.67, "asymmetry": 0.12, "isotope": "67Zn", "quadrupole_coupling_size_MHz": 22.6, "highest_NQR_line_MHz": 6.77}}}, "ground_state": {"method": "r²SCAN", "program": "our DFT code", "energy_above_hull_meV_per_atom": 32, "magnetic_order": "none"}, "notes_on_the_results": {"notes": ["At La2, a coarser mesh of k-points changes the gradient by 9%.", "At Pd, Zn1 and Zn2, a coarser mesh of k-points may change the gradient by up to a quarter, or by 0.04 × 10²¹ V/m² where it is small.", "The remaining notes are on the crystal's structure and ground state.", "Another structure of this formula, one from Alexandria in space group Pmm2, lies 11 meV per atom below the crystal."]}, "run_times": {"this_property": ["Our DFT code, r²SCAN single point with electric field gradients, 2 runs (12 atoms): 17 s (720 k-points) and 21 s (400 k-points) on 16 vCPUs."]}}